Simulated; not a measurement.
{"formula": "CuZn2InS4", "space_group": "I-42m", "property": "electronic permittivity and Born charges", "method": {"name": "HSE06 perturbation theory, with the ions held, on the structure from r²SCAN", "program": "dft", "known_error": "In our tests of HSE06 on 19 crystals without moments, the electronic permittivity was typically 2% from the measured one, and at worst 35% too low."}, "notes": ["The structure's stability wasn't tested in HSE06.", "The remaining notes are on the crystal's structure and ground state.", "r²SCAN puts Cu's and Ag's filled d levels too high, so such a compound's gap is typically 0.6 to 1.1 eV too narrow, and can close."], "caution": "Some of these results are doubtful; see the notes after them.", "structure": {"cell": {"a": 5.453, "c": 10.956}, "sites": [["Cu", "2a", 0, 0, 0], ["Zn", "4d", 0, 0.5, 0.25], ["In", "2b", 0, 0, 0.5], ["S", "8i", 0.2362, 0.2362, 0.1286]], "relaxed_in": "r²SCAN", "starting_structure": "a calculated one from the Materials Project"}, "values": {"electronic_permittivity": null, "refractive_index": null, "principal_refractive_indices": null, "birefringence": null, "reflectance_below_the_gap": null, "electronic_polarisability_Å3_per_formula_unit": null, "electronic_permittivity_tensor": null, "born_charges_e": null}, "ground_state": {"method": "r²SCAN", "program": "dft", "energy_above_hull_meV_per_atom": 5, "magnetic_order": "none"}, "notes_on_the_results": {"notes": ["The numbers that follow are only as calculated, and are too unsure to count as results. The response to a field didn't converge with the k-points of our usual mesh, and no finer one was run.", "Electronic permittivity ε∞, with the ions held: 5.76 in the plane of a and b and 5.69 along c, with a mean of 5.73. Well below the gap and above the vibrations, the mean gives a refractive index of 2.394, and the birefringence is 0.014, with the lower index for a field along c.", "Born charges in e, as means over directions: Cu +0.76, Zn +2.05, In +2.86, S −1.93 (principal values −2.26, −2.07 and −1.47).", "Where the gap without exact exchange is narrow or closed, as it is here, HSE06's electronic permittivity can be far off."]}, "run_times": {"this_property": ["HSE06 single point (8 atoms, 75 k-points): 25 s on 16 vCPUs (AMD EPYC).", "HSE06 DFPT permittivity and Born charges with their ground state (8 atoms, 75 k-points): 15 min on 16 vCPUs (AMD EPYC).", "Together these used 4.1 vCPU-hours."]}}